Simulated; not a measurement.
{"what": "The passage of one Cs atom through monolayer 1T-PtS₂ with no defect.", "series": ["Metals through monolayer 1T-PtS₂ with no defect (the metal changes)", "Cs through openings in monolayer 1T-PtS₂ (the opening changes)", "Cs through sheets with no defect (the sheet changes)"], "method": "Plane-wave PAW DFT in our DFT code, with a smooth cutoff about 570 eV, Gaussian smearing of 0.01 eV, a dipole correction and a search for lower electronic states at each minimum and top. Structures, and every value that names no other method, are from r²SCAN+rVV10 on Γ alone, at its own lattice constant. The values of HSE06+rVV10, rev-vdW-DF2, RPBE are single points at those structures, and not their own minima or saddles. HSE06's rVV10 has our DFT code's own fitted damping. RPBE has no dispersion. Each value under energies includes the change that r²SCAN+rVV10 gave on a Γ-centred 3×3 k-mesh. The periodic cell is neutral, with one guest, and the sheet free-standing, with no substrate, metal film or field. Energies are static, with no zero-point or thermal terms, and with collinear spin and no spin–orbit coupling.", "search": "The learned potential PET-MAD-S 1.6 proposed the structures: it dropped the atom on up to ten spots of each face (or of one, where they're alike) and put it at 16 random places in the sheet, all within 2.4 Å of the cell's middle, and relaxed 6 ways through, of which 1 had its minima relaxed in DFT. The minima and tops given here were then relaxed in r²SCAN+rVV10, with every atom free and the cell fixed, the tops by a climbing elastic band. The atom was also dropped on any of the usual sites that those lacked in r²SCAN+rVV10 itself. The path is the lowest over all those hops, which may be joined through copies by symmetry. Hops that looked far lower than the highest weren't climbed. No path was tried on which the atom stays behind in place of one of the sheet's, so a lower route may exist.", "lab_check": "The barriers are unchecked, as we found no measured one for a metal's passage through a known opening. Against related measurements, mostly on supported sheets or bulk crystals, r²SCAN+rVV10 missed two of our marks. Taking a top under the free atom's energy plus 0.3 eV as passable, it gave 4 of 5 reported outcomes (3 of them inferred with DFT's help), but not the only one that was blocked, Au at bilayer silica. For K on graphene it gave a binding 46% (0.46 eV) stronger, and a height just over 7% lower, than those on graphite, against marks of 25% and 7%. It met our marks on 6 bond lengths in graphene's holes (1.2% off on average; 4 are EXAFS fits of N-doped carbon powders) and on adatoms' sites and magnetism (5 of 6 right, but not Co's site).", "known_errors": "The search can miss a lower path or minimum. A second one, with other random starts and twice the effort, moved 5 of 58 random cases' barriers by over 0.1 eV: one down by 0.4 eV (53%), and four up by 8 to 14%. Another learned potential led DFT to a barrier over 0.1 eV lower in 2 of 27 (by 4 to 5%), and to such a deeper minimum in 1 of 28 (by 7% of its binding). Cells about twice as large moved 10 barriers by 0.05 eV on average (1.5% of their mean, but 45% of the smallest), and their binding energies by up to 7%, though the cases that depend most on the k-mesh weren't among them. In 4 cases VASP, on the same structures, differed by up to 0.02 eV in the barrier (at most 8%) and up to 0.13 eV in the binding energy (29% of that one).", "definitions": "A minimum counts if the guest has pulled none of the sheet's atoms from its place, or else only where no other was found. A landing is the lowest such one that an atom dropped from that side relaxed into, which can lie within the sheet, or at which the proposed paths stopped at over 1.8 Å from the middle on that side, if the way from there has the same top. A barrier is the path's top over that landing, so it leaves out the energy to get away again afterwards. The binding energy is the free atom's and the empty sheet's, less that of the deepest minimum that counts, which needn't lie on the path. A height is over the sheet's middle plane, as that lies about the atom. The solid metal is bcc Cs.", "empty_sheet": {"cell": "Pt16S32", "unstrained_lattice_constant_A": 3.524, "faces_are_alike": true, "widest_straight_channel_radius_to_the_nuclei_A": 1.16, "cell_moment_muB": {"r²SCAN+rVV10": 0.0, "HSE06+rVV10": 0.0, "rev-vdW-DF2": 0.0, "RPBE": 0.0}, "highest_filled_and_lowest_empty_level_from_the_upper_vacuum_eV": {"r²SCAN+rVV10": [-6.82, -4.58], "HSE06+rVV10": [-7.11, -4.36]}}, "free_atom_moment_muB": {"r²SCAN+rVV10": 1.0, "HSE06+rVV10": 1.0, "rev-vdW-DF2": 1.0, "RPBE": 1.0}, "energies": {"barrier_from_above_eV": {"r²SCAN+rVV10": 8.48, "HSE06+rVV10": 8.42, "rev-vdW-DF2": 7.91, "RPBE": 7.96}, "binding_energy_eV": {"r²SCAN+rVV10": 2.44, "HSE06+rVV10": 2.31, "rev-vdW-DF2": 2.17, "RPBE": 1.77}, "top_over_the_free_atom_eV": {"r²SCAN+rVV10": 6.04, "HSE06+rVV10": 6.11, "rev-vdW-DF2": 5.74, "RPBE": 6.19}, "deepest_minimum_over_the_solid_metal_eV": {"r²SCAN+rVV10": -1.66}, "top_over_the_solid_metal_eV": {"r²SCAN+rVV10": 6.82}}, "agreement": {"barrier_from_above": "The 4 functionals span 0.57 eV (7% of r²SCAN+rVV10's value), and agree on the sign.", "binding_energy": "The 4 functionals span 0.67 eV (27% of r²SCAN+rVV10's value), and agree on the sign.", "top_over_the_free_atom": "The 4 functionals span 0.45 eV (7% of r²SCAN+rVV10's value), and agree on the sign."}, "rates": {"about": "log₁₀ of the passages a second of an atom at the upper landing, by Arrhenius's law with an assumed, and not calculated, attempt frequency of 10¹³ per second. It leaves out getting away on the far side, and the atom's leaving by easier ways.", "at_100_C": {"r²SCAN+rVV10": -101.5, "HSE06+rVV10": -100.7, "rev-vdW-DF2": -93.8, "RPBE": -94.5, "spread_in_decades": 7.7}, "at_400_C": {"r²SCAN+rVV10": -50.5, "HSE06+rVV10": -50.0, "rev-vdW-DF2": -46.2, "RPBE": -46.6, "spread_in_decades": 4.3}}, "landing_from_above": {"height_A": 4.06, "nearest_neighbours_A": {"S": [3.43, 3.44, 3.44]}, "guest_hirshfeld_moment_muB": 0.03, "guest_bader_charge_e": 0.89, "largest_move_of_a_sheet_atom_A": 0.06, "cell_moment_muB": {"r²SCAN+rVV10": 1.0, "HSE06+rVV10": 1.0, "rev-vdW-DF2": 1.0, "RPBE": 1.0}, "about_the_moments": "On the finer k-mesh r²SCAN+rVV10 gives the cell 0.78 μB, so these moments, and the splitting of any levels, come partly from the coarser one.", "highest_filled_and_lowest_empty_level_from_the_upper_vacuum_eV": {"r²SCAN+rVV10": [-3.24, -2.98], "HSE06+rVV10": [-3.38, -2.78]}}, "top_of_the_path": {"height_A": 0.55, "nearest_neighbours_A": {"S": [3.03, 3.08, 3.28, 3.31, 3.54, 3.67], "Pt": [3.04, 3.13, 3.15, 3.55]}, "guest_hirshfeld_moment_muB": 0.02, "guest_bader_charge_e": 0.77, "sheet_bonds_opened": ["Pt–S from 2.39 to 3.56 Å", "Pt–S from 2.39 to 5.91 Å", "Pt–S from 2.39 to 4.40 Å", "Pt–S from 2.39 to 3.65 Å", "Pt–S from 2.39 to 3.12 Å", "Pt–S from 2.39 to 5.26 Å", "Pt–S from 2.39 to 4.26 Å"], "sheet_bonds_made": ["Pt–Pt from 3.52 to 2.63 Å", "S–S from 3.52 to 2.04 Å", "Pt–Pt from 3.52 to 2.73 Å"], "largest_move_of_a_sheet_atom_A": 2.51, "cell_moment_muB": {"r²SCAN+rVV10": 1.0, "HSE06+rVV10": 1.0, "rev-vdW-DF2": 1.0, "RPBE": 1.0}, "highest_filled_and_lowest_empty_level_from_the_upper_vacuum_eV": {"r²SCAN+rVV10": [-5.81, -5.55], "HSE06+rVV10": [-6.14, -5.48]}, "energy_of_bending_the_sheet_alone_eV": 8.84}, "path": {"about": "From above to below, in r²SCAN+rVV10, without the finer mesh. Energies count from the landing from above, and the images' include the smearing's entropy.", "steps": [{"minimum_eV": 0.0, "height_A": 4.06, "nearest_neighbours_A": {"S": [3.43, 3.44, 3.44]}}, {"hop": "climbed", "top_eV": 8.3, "images_height_A": [4.06, 4.13, 3.95, 2.97, 0.55, -1.26, -2.35, -3.21, -3.33], "images_eV": [0.0, 0.99, 3.69, 6.8, 8.3, 7.0, 5.42, 3.53, 1.21], "images_cell_moment_muB": [1.0, 1.0, 1.0, 1.0, 1.0, 1.0, 1.0, 1.0, 1.0]}, {"minimum_eV": 1.21, "height_A": -3.33, "nearest_neighbours_A": {"S": [3.4, 3.46, 3.46], "Pt": [3.74, 3.92]}}, {"hop": "not climbed, as it looked far lower than the highest"}, {"minimum_eV": 0.0, "height_A": -4.06, "nearest_neighbours_A": {"S": [3.43, 3.44, 3.44]}}]}, "structures": {"about": "Cartesian positions in Å, from r²SCAN+rVV10, of the guest and of 24 of the sheet's atoms about its way.", "cell": [[14.094, 0.0, 0.0], [-7.047, 12.206, 0.0], [0.0, 0.0, 16.0]], "empty": ["Pt -0.88 1.53 0.00", "S 0.88 0.51 1.25", "S -0.88 -0.51 -1.25", "Pt -2.64 4.58 0.00", "S -0.88 3.56 1.25", "S -2.64 2.54 -1.25", "Pt 0.88 -1.53 0.00", "S 2.64 -2.54 1.25", "S 0.88 -3.56 -1.25", "Pt 2.64 1.53 0.00", "S 4.40 0.51 1.25", "S 2.64 -0.51 -1.25", "Pt 0.88 4.58 0.00", "S 2.64 3.56 1.25", "S 0.88 2.54 -1.25", "S -4.40 -2.54 1.25", "Pt -4.40 1.53 0.00", "S -2.64 0.51 1.25", "S -4.40 -0.51 -1.25", "S -4.40 3.56 1.25", "Pt -0.88 -4.58 0.00", "Pt -2.64 -1.53 0.00", "S -0.88 -2.54 1.25", "S -2.64 -3.56 -1.25"], "landing_from_above": ["Cs -0.88 -0.50 4.06", "Pt -0.88 1.53 -0.01", "S 0.85 0.49 1.26", "S -0.88 -0.51 -1.26", "Pt -2.65 4.58 0.00", "S -0.88 3.56 1.25", "S -2.64 2.54 -1.25", "Pt 0.88 -1.53 0.00", "S 2.64 -2.54 1.25", "S 0.88 -3.55 -1.25", "Pt 2.65 1.53 -0.01", "S 4.41 0.52 1.24", "S 2.64 -0.52 -1.25", "Pt 0.88 4.58 0.00", "S 2.65 3.56 1.24", "S 0.87 2.54 -1.25", "S -4.40 -2.54 1.25", "Pt -4.41 1.53 -0.01", "S -2.61 0.49 1.26", "S -4.40 -0.52 -1.25", "S -4.41 3.56 1.25", "Pt -0.88 -4.59 -0.01", "Pt -2.64 -1.53 0.00", "S -0.88 -2.50 1.27", "S -2.65 -3.55 -1.25"], "top_of_the_path": ["Cs -1.73 -0.49 0.58", "Pt -1.16 2.59 0.58", "S 1.29 0.22 1.65", "S -1.85 -2.13 -2.90", "Pt -2.72 4.60 -0.07", "S -0.02 3.66 2.20", "S -2.72 2.54 -1.24", "Pt 1.17 -1.69 0.26", "S 2.83 -2.68 1.46", "S 1.09 -3.55 -1.26", "Pt 2.63 1.53 0.20", "S 4.45 0.53 1.31", "S 2.63 -0.47 -1.11", "Pt 0.99 4.65 0.25", "S 2.80 3.64 1.36", "S 0.75 2.55 -0.85", "S -4.38 -2.43 0.96", "Pt -4.51 1.65 0.06", "S -2.94 1.96 1.90", "S -4.67 -0.30 -1.39", "S -4.50 3.70 1.23", "Pt -0.72 -4.63 -0.16", "Pt -3.44 -2.27 -1.20", "S -0.27 -3.03 1.54", "S -2.12 -3.94 -2.00"]}, "run_times": ["relaxation with r²SCAN+rVV10 in our DFT code (3 atoms): 8 s on 8 vCPUs (AMD EPYC).", "starting structures, relaxed by the learned potential PET-MAD-S 1.6 (48 atoms): 29 s on 4 vCPUs (AMD EPYC).", "r²SCAN+rVV10 relaxations in our DFT code, with searches for lower electronic states, 7 runs (48 to 49 atoms): 41 to 269 s each on 16 vCPUs (AMD EPYC, AMD EPYC 9755, Intel Xeon).", "a search for resting places and paths, by the learned potential PET-MAD-S 1.6 (49 atoms): 1,184 s on 8 vCPUs (AMD EPYC).", "r²SCAN+rVV10 climbing elastic band in our DFT code, with a search for lower electronic states at its top (49 atoms): 1,976 s on 16 vCPUs (AMD EPYC 9755).", "single points in our DFT code, with searches for lower electronic states, by r²SCAN+rVV10, rev-vdW-DF2, RPBE, 4 runs (1 to 49 atoms): 45 to 2,260 s each on 16 vCPUs (AMD EPYC, Intel Xeon).", "HSE06+rVV10 single point in our DFT code, started from r²SCAN+rVV10's, with searches for lower electronic states, 4 runs (1 to 49 atoms): 14 to 40 s each on one H100.", "single points in our DFT code, with searches for lower electronic states, by r²SCAN+rVV10 (48 atoms): 269 s on 16 vCPUs (AMD EPYC).", "r²SCAN+rVV10 relaxation of the solid metal in our DFT code (1 atoms): 14 s on 8 vCPUs (AMD EPYC)."]}